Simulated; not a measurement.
{"formula": "PF5", "space_group": "I4/m", "property": "effective masses", "method": {"name": "r²SCAN+rVV10 without spin–orbit coupling or phonons, as the bare bands' conductivity masses, averaged over each edge's carriers at 300 K", "program": "Our DFT code and BoltzTraP2 26.3.1", "known_error": "We have no test on bands as narrow as its holes', whose masses depend strongly on the functional, and whose real carriers often hop as small polarons, while in our tests the electrons' masses of 12 semiconductors were 8% off HSE06's."}, "notes": ["A carrier's mass is the harmonic mean over directions.", "The distance to the next band is the least at one k-point, among the states within 0.1 eV of the edge.", "Values are capped at 50 mₑ. A heavier mass is only rough, and the interpolation's noise can make it far too light.", "Coordinates of k are in the reciprocal axes of the conventional cell.", "The remaining notes are on the crystal's structure and ground state.", "The gap of a halide in r²SCAN+rVV10 is typically 25 to 35% too narrow, by our tests."], "values": {"electron_mass_mₑ": 0.9, "electron_masses_by_direction_mₑ": {"in the ab plane": 1.1, "along c": 0.66}, "electron_density_of_states_mass_mₑ": 0.91, "effective_density_of_conduction_states_at_300_K_per_cm3": 2.2e+19, "conduction_bottom_at": "Γ", "distance_to_the_next_conduction_band_eV": "over 5", "hole_mass_mₑ": "over 50", "hole_masses_by_direction_mₑ": {"in the ab plane": "over 50", "along c": "over 50"}, "hole_density_of_states_mass_mₑ": "over 50", "valence_top_at": "near k = (0.71, 0.25, 0.03)", "distance_to_the_next_valence_band_eV": 0.64}, "structure": {"cell": {"a": 6.125, "c": 3.584}, "sites": [["P", "2a", 0, 0, 0], ["F", "2b", 0, 0, 0.5], ["F", "8h", 0.0617, 0.2473, 0]], "relaxed_in": "r²SCAN+rVV10", "starting_structure": "a guess, made by putting other elements into another crystal's structure, and relaxing or resizing it with learned potentials"}, "ground_state": {"method": "r²SCAN+rVV10", "program": "our DFT code", "energy_above_hull_meV_per_atom": 131, "magnetic_order": "none"}, "repeats": [{"of": "a calculation of effective masses", "report": ["Carrier masses, on the structure that our DFT code relaxed, by BoltzTraP2 on VASP's bands in r²SCAN+rVV10 without spin–orbit coupling, whose gap is 7.31 eV. They are averaged over the carriers in all of a band edge's valleys at 300 K, with one relaxation time. Below, k is in the reciprocal axes of the conventional cell.", "Electrons, whose edge lies at Γ: 1.12 mₑ in the ab plane and 0.66 along c, with a harmonic mean of 0.91. Their density-of-states mass, with all bands and valleys, is 0.92 mₑ. At the edge's own wavevector, the next band lies 5.27 eV higher. Among the states within 0.1 eV of the edge, that vertical distance falls to about 5.17 eV.", "Holes, whose edge lies at a point near k = (0.71, 0.25, 0.03): 52 mₑ in the ab plane and 220 along c, with a harmonic mean of 70. Their density-of-states mass, with all bands and valleys, is 62 mₑ. At the edge's own wavevector, the next band lies 1.08 eV lower. Among the states within 0.1 eV of the edge, that vertical distance falls to about 0.64 eV.", "A mass over 50 mₑ is only rough, and the interpolation's noise can make it far too light.", "Each run chooses its own uniform k-mesh, which here has 768 points, so part of any difference from another run may be the mesh's.", "A check of the slopes at some points suggests that the interpolation makes the holes about 8% too heavy."], "run_times": {"this_calculation": ["BoltzTraP2, band interpolation and Boltzmann transport (6 atoms, 2 bands, 263 irreducible k-points): 10 s on 4 vCPUs (AMD EPYC)."]}}], "notes_on_the_results": {"notes": ["Electrons, whose edge lies at Γ: 1.10 mₑ in the ab plane and 0.66 along c, with a harmonic mean of 0.90. Their density-of-states mass, with all bands and valleys, is 0.91 mₑ. At the edge's own wavevector, the next band lies 5.24 eV higher. Among the states within 0.1 eV of the edge, that vertical distance falls to about 5.14 eV.", "Holes, whose edge lies at a point near k = (0.71, 0.25, 0.03): 52 mₑ in the ab plane and 220 along c, with a harmonic mean of 70. Their density-of-states mass, with all bands and valleys, is 62 mₑ. At the edge's own wavevector, the next band lies 1.08 eV lower. Among the states within 0.1 eV of the edge, that vertical distance falls to about 0.64 eV.", "The remaining notes are on the crystal's structure and ground state.", "The crystal lies 131 meV per atom above another structure of this formula, one from the Materials Project in space group P6_3/mmc, made of separate PF₅ molecules."]}, "run_times": {"this_property": ["Our DFT code, r²SCAN+rVV10 single point with band energies, 6 runs (6 atoms, 160 k-points): from 5 s (bands at 1 k-point) to 10 s (bands at 320 k-points) on 4 vCPUs (AMD EPYC), summing to 40 s.", "BoltzTraP2, band interpolation and Boltzmann transport (6 atoms, 2 bands, 263 irreducible k-points): 6 s on 4 vCPUs (AMD EPYC).", "Together these used 3.1 vCPU-minutes."]}}